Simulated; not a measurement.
{"series": "On SnF₄(001), one Sn atom takes one dmae after another", "what_changes": "their number", "about": "These values are gathered from the members' own records, and the series may have further members that aren't given here. A pair of members is compared in the methods that have both. The methods disagree on it if two put it in opposite orders, each by more than any stated margin, and it's otherwise too close to tell if one is within that margin. Signs are counted likewise. A percentage is null where the mean size is within the margin. Agreement between methods doesn't show that they're right.", "quantities": [{"quantity": "the energy to take up the last ligand from its acid, in eV", "methods_and_checks": ["A model of a step in thermal atomic layer etching. Materials and reagents are varied systematically, so this pair needn't be a known or workable etch. Each value is the energy of its equation's right side less the left, so a large positive one is a very unfavourable step. What isn't in square brackets is a gas. Each gas is the one written molecule, though some would condense or form dimers, as those of Al and Ga do strongly. Plane-wave PAW DFT, with no zero-point terms. Learned potentials proposed the structures, r²SCAN+rVV10 converged them, and any other method is a single point on those. RPBE has no dispersion term, so can put a state that dispersion binds, as it does a large adsorbed molecule, far too high. This sort missed our check against the temperatures at which chlorosilanes and TiCl₄ begin to etch fluoride powders, which tests only an order. Over 17 cases, the energy of an atom's whole removal from one flat face in r²SCAN+rVV10 put 28 of 38 like pairs (74%) in the measured order, where the mark was 75% and chance gives 50%. Those cases rest on seven slabs, and no other ligand or sort of surface was tested. With two or more ligands on the atom, one search alone can miss a far lower form. "], "members": [{"member": "1", "note": "[surface] + Hdmae → [Sn with 1 dmae] + HF. dmae is 2-dimethylaminoethoxide.", "r²SCAN+rVV10": -1.44, "HSE06-D3(BJ)": -1.17, "rev-vdW-DF2": -1.56, "RPBE": -0.41, "ωB97M-V": -1.48}, {"member": "2", "note": "[Sn with 1 dmae] + Hdmae → [Sn with 2 dmae] + HF. dmae is 2-dimethylaminoethoxide.", "r²SCAN+rVV10": -0.48, "HSE06-D3(BJ)": -0.24, "rev-vdW-DF2": -0.6, "RPBE": 0.69, "ωB97M-V": -0.52}, {"member": "3", "note": "[Sn with 2 dmae] + Hdmae → [Sn with 3 dmae] + HF. dmae is 2-dimethylaminoethoxide. By a learned potential, the surface with 3 dmae on its Sn atom and 3 F fewer is metastable by about 0.3 eV.", "r²SCAN+rVV10": 0.03, "HSE06-D3(BJ)": -0.03, "rev-vdW-DF2": 0.0, "RPBE": 0.63, "ωB97M-V": -0.07}], "agreement": {"margin": 0.03, "all methods but RPBE": {"on_each_member's_sign": {"agree": 2, "disagree": 0, "too_close_to_tell": 1}, "on_each_pair's_order": {"agree": 3, "disagree": 0}}, "all methods": {"on_each_member's_sign": {"agree": 1, "disagree": 2}, "on_each_pair's_order": {"agree": 2, "disagree": 1}}, "HSE06-D3(BJ) against r²SCAN+rVV10": {"on_each_member's_sign": {"agree": 2, "disagree": 0, "too_close_to_tell": 1}, "on_each_pair's_order": {"agree": 3, "disagree": 0}, "mean_difference": 0.15, "mean_absolute_difference_as_percent_of_the_mean_size": 29.2, "mean_absolute_difference_in_changes_between_members_as_percent_of_their_mean_size": 22.4}, "rev-vdW-DF2 against r²SCAN+rVV10": {"on_each_member's_sign": {"agree": 2, "disagree": 0, "too_close_to_tell": 1}, "on_each_pair's_order": {"agree": 3, "disagree": 0}, "mean_difference": -0.09, "mean_absolute_difference_as_percent_of_the_mean_size": 13.8, "mean_absolute_difference_in_changes_between_members_as_percent_of_their_mean_size": 6.1}, "ωB97M-V against r²SCAN+rVV10": {"on_each_member's_sign": {"agree": 2, "disagree": 0, "too_close_to_tell": 1}, "on_each_pair's_order": {"agree": 3, "disagree": 0}, "mean_difference": -0.06, "mean_absolute_difference_as_percent_of_the_mean_size": 9.2, "mean_absolute_difference_in_changes_between_members_as_percent_of_their_mean_size": 4.1}, "RPBE against r²SCAN+rVV10": {"on_each_member's_sign": {"agree": 1, "disagree": 1, "too_close_to_tell": 1}, "on_each_pair's_order": {"agree": 2, "disagree": 1}, "mean_difference": 0.933, "mean_absolute_difference_as_percent_of_the_mean_size": 143.6, "mean_absolute_difference_in_changes_between_members_as_percent_of_their_mean_size": 38.8}}}, {"quantity": "the energy for the atom to leave with its ligands, in eV", "methods_and_checks": ["A model of a step in thermal atomic layer etching. Materials and reagents are varied systematically, so this pair needn't be a known or workable etch. Each value is the energy of its equation's right side less the left, so a large positive one is a very unfavourable step. What isn't in square brackets is a gas. Each gas is the one written molecule, though some would condense or form dimers, as those of Al and Ga do strongly. Plane-wave PAW DFT, with no zero-point terms. Learned potentials proposed the structures, r²SCAN+rVV10 converged them, and any other method is a single point on those. RPBE has no dispersion term, so can put a state that dispersion binds, as it does a large adsorbed molecule, far too high. This sort missed our check against the temperatures at which chlorosilanes and TiCl₄ begin to etch fluoride powders, which tests only an order. Over 17 cases, the energy of an atom's whole removal from one flat face in r²SCAN+rVV10 put 28 of 38 like pairs (74%) in the measured order, where the mark was 75% and chance gives 50%. Those cases rest on seven slabs, and no other ligand or sort of surface was tested. With two or more ligands on the atom, one search alone can miss a far lower form. "], "members": [{"member": "1", "note": "[Sn with 1 dmae] → [vacancy] + SnF₃(dmae).", "r²SCAN+rVV10": 5.11, "HSE06-D3(BJ)": 4.42, "rev-vdW-DF2": 4.07, "RPBE": 1.51, "ωB97M-V": 4.93}, {"member": "2", "note": "[Sn with 2 dmae] → [vacancy] + SnF₂(dmae)₂.", "r²SCAN+rVV10": 5.13, "HSE06-D3(BJ)": 4.31, "rev-vdW-DF2": 4.3, "RPBE": 0.98, "ωB97M-V": 5.0}, {"member": "3", "note": "[Sn with 3 dmae] → [vacancy] + SnF(dmae)₃. By a learned potential, the surface with 3 dmae on its Sn atom and 3 F fewer is metastable by about 0.3 eV.", "r²SCAN+rVV10": 5.64, "HSE06-D3(BJ)": 4.84, "rev-vdW-DF2": 4.8, "RPBE": 1.24, "ωB97M-V": 5.55}], "agreement": {"margin": 0.03, "all methods but RPBE": {"on_each_member's_sign": {"agree": 3, "disagree": 0}, "on_each_pair's_order": {"agree": 2, "disagree": 1}}, "all methods": {"on_each_member's_sign": {"agree": 3, "disagree": 0}, "on_each_pair's_order": {"agree": 1, "disagree": 2}}, "HSE06-D3(BJ) against r²SCAN+rVV10": {"on_each_member's_sign": {"agree": 3, "disagree": 0}, "on_each_pair's_order": {"agree": 2, "disagree": 0, "too_close_to_tell": 1}, "mean_difference": -0.77, "mean_absolute_difference_as_percent_of_the_mean_size": 14.5, "mean_absolute_difference_in_changes_between_members_as_percent_of_their_mean_size": 24.5}, "rev-vdW-DF2 against r²SCAN+rVV10": {"on_each_member's_sign": {"agree": 3, "disagree": 0}, "on_each_pair's_order": {"agree": 2, "disagree": 0, "too_close_to_tell": 1}, "mean_difference": -0.903, "mean_absolute_difference_as_percent_of_the_mean_size": 17.1, "mean_absolute_difference_in_changes_between_members_as_percent_of_their_mean_size": 39.6}, "ωB97M-V against r²SCAN+rVV10": {"on_each_member's_sign": {"agree": 3, "disagree": 0}, "on_each_pair's_order": {"agree": 2, "disagree": 0, "too_close_to_tell": 1}, "mean_difference": -0.133, "mean_absolute_difference_as_percent_of_the_mean_size": 2.5, "mean_absolute_difference_in_changes_between_members_as_percent_of_their_mean_size": 17.0}, "RPBE against r²SCAN+rVV10": {"on_each_member's_sign": {"agree": 3, "disagree": 0}, "on_each_pair's_order": {"agree": 1, "disagree": 1, "too_close_to_tell": 1}, "mean_difference": -4.05, "mean_absolute_difference_as_percent_of_the_mean_size": 76.5, "mean_absolute_difference_in_changes_between_members_as_percent_of_their_mean_size": 150.9}}}, {"quantity": "the energy of the whole removal from this site, in eV", "methods_and_checks": ["A model of a step in thermal atomic layer etching. Materials and reagents are varied systematically, so this pair needn't be a known or workable etch. Each value is the energy of its equation's right side less the left, so a large positive one is a very unfavourable step. What isn't in square brackets is a gas. Each gas is the one written molecule, though some would condense or form dimers, as those of Al and Ga do strongly. Plane-wave PAW DFT, with no zero-point terms. Learned potentials proposed the structures, r²SCAN+rVV10 converged them, and any other method is a single point on those. RPBE has no dispersion term, so can put a state that dispersion binds, as it does a large adsorbed molecule, far too high. This sort missed our check against the temperatures at which chlorosilanes and TiCl₄ begin to etch fluoride powders, which tests only an order. Over 17 cases, the energy of an atom's whole removal from one flat face in r²SCAN+rVV10 put 28 of 38 like pairs (74%) in the measured order, where the mark was 75% and chance gives 50%. Those cases rest on seven slabs, and no other ligand or sort of surface was tested. With two or more ligands on the atom, one search alone can miss a far lower form. "], "members": [{"member": "1", "note": "[surface] + Hdmae → [vacancy] + SnF₃(dmae) + HF.", "r²SCAN+rVV10": 3.67, "HSE06-D3(BJ)": 3.25, "rev-vdW-DF2": 2.5, "RPBE": 1.1, "ωB97M-V": 3.45}, {"member": "2", "note": "[surface] + 2 Hdmae → [vacancy] + SnF₂(dmae)₂ + 2 HF.", "r²SCAN+rVV10": 3.21, "HSE06-D3(BJ)": 2.9, "rev-vdW-DF2": 2.13, "RPBE": 1.27, "ωB97M-V": 3.0}, {"member": "3", "note": "[surface] + 3 Hdmae → [vacancy] + SnF(dmae)₃ + 3 HF.", "r²SCAN+rVV10": 3.75, "HSE06-D3(BJ)": 3.39, "rev-vdW-DF2": 2.63, "RPBE": 2.16, "ωB97M-V": 3.48}], "agreement": {"margin": 0.03, "all methods but RPBE": {"on_each_member's_sign": {"agree": 3, "disagree": 0}, "on_each_pair's_order": {"agree": 2, "disagree": 0, "too_close_to_tell": 1}}, "all methods": {"on_each_member's_sign": {"agree": 3, "disagree": 0}, "on_each_pair's_order": {"agree": 1, "disagree": 1, "too_close_to_tell": 1}}, "HSE06-D3(BJ) against r²SCAN+rVV10": {"on_each_member's_sign": {"agree": 3, "disagree": 0}, "on_each_pair's_order": {"agree": 3, "disagree": 0}, "mean_difference": -0.363, "mean_absolute_difference_as_percent_of_the_mean_size": 10.3, "mean_absolute_difference_in_changes_between_members_as_percent_of_their_mean_size": 20.4}, "rev-vdW-DF2 against r²SCAN+rVV10": {"on_each_member's_sign": {"agree": 3, "disagree": 0}, "on_each_pair's_order": {"agree": 3, "disagree": 0}, "mean_difference": -1.12, "mean_absolute_difference_as_percent_of_the_mean_size": 31.7, "mean_absolute_difference_in_changes_between_members_as_percent_of_their_mean_size": 16.7}, "ωB97M-V against r²SCAN+rVV10": {"on_each_member's_sign": {"agree": 3, "disagree": 0}, "on_each_pair's_order": {"agree": 2, "disagree": 0, "too_close_to_tell": 1}, "mean_difference": -0.233, "mean_absolute_difference_as_percent_of_the_mean_size": 6.6, "mean_absolute_difference_in_changes_between_members_as_percent_of_their_mean_size": 11.1}, "RPBE against r²SCAN+rVV10": {"on_each_member's_sign": {"agree": 3, "disagree": 0}, "on_each_pair's_order": {"agree": 2, "disagree": 1}, "mean_difference": -2.03, "mean_absolute_difference_as_percent_of_the_mean_size": 57.4, "mean_absolute_difference_in_changes_between_members_as_percent_of_their_mean_size": 181.5}}}, {"quantity": "the energy of the whole removal from the bulk crystal, in eV", "methods_and_checks": ["A model of a step in thermal atomic layer etching. Materials and reagents are varied systematically, so this pair needn't be a known or workable etch. Each value is the energy of its equation's right side less the left, so a large positive one is a very unfavourable step. What isn't in square brackets is a gas. Each gas is the one written molecule, though some would condense or form dimers, as those of Al and Ga do strongly. Plane-wave PAW DFT, with no zero-point terms. Learned potentials proposed the structures, r²SCAN+rVV10 converged them, and any other method is a single point on those. RPBE has no dispersion term, so can put a state that dispersion binds, as it does a large adsorbed molecule, far too high. This sort missed our check against the temperatures at which chlorosilanes and TiCl₄ begin to etch fluoride powders, which tests only an order. Over 17 cases, the energy of an atom's whole removal from one flat face in r²SCAN+rVV10 put 28 of 38 like pairs (74%) in the measured order, where the mark was 75% and chance gives 50%. Those cases rest on seven slabs, and no other ligand or sort of surface was tested. With two or more ligands on the atom, one search alone can miss a far lower form. "], "members": [{"member": "1", "note": "[Sn's share of the crystal] + Hdmae → SnF₃(dmae) + HF.", "r²SCAN+rVV10": 1.24, "HSE06-D3(BJ)": 0.95, "rev-vdW-DF2": 0.69, "RPBE": -0.07, "ωB97M-V": 1.12}, {"member": "2", "note": "[Sn's share of the crystal] + 2 Hdmae → SnF₂(dmae)₂ + 2 HF.", "r²SCAN+rVV10": 0.78, "HSE06-D3(BJ)": 0.6, "rev-vdW-DF2": 0.32, "RPBE": 0.09, "ωB97M-V": 0.66}, {"member": "3", "note": "[Sn's share of the crystal] + 3 Hdmae → SnF(dmae)₃ + 3 HF.", "r²SCAN+rVV10": 1.32, "HSE06-D3(BJ)": 1.09, "rev-vdW-DF2": 0.81, "RPBE": 0.98, "ωB97M-V": 1.14}], "agreement": {"margin": 0.03, "all methods but RPBE": {"on_each_member's_sign": {"agree": 3, "disagree": 0}, "on_each_pair's_order": {"agree": 2, "disagree": 0, "too_close_to_tell": 1}}, "all methods": {"on_each_member's_sign": {"agree": 2, "disagree": 1}, "on_each_pair's_order": {"agree": 1, "disagree": 1, "too_close_to_tell": 1}}, "HSE06-D3(BJ) against r²SCAN+rVV10": {"on_each_member's_sign": {"agree": 3, "disagree": 0}, "on_each_pair's_order": {"agree": 3, "disagree": 0}, "mean_difference": -0.233, "mean_absolute_difference_as_percent_of_the_mean_size": 21.0, "mean_absolute_difference_in_changes_between_members_as_percent_of_their_mean_size": 20.4}, "rev-vdW-DF2 against r²SCAN+rVV10": {"on_each_member's_sign": {"agree": 3, "disagree": 0}, "on_each_pair's_order": {"agree": 3, "disagree": 0}, "mean_difference": -0.507, "mean_absolute_difference_as_percent_of_the_mean_size": 45.5, "mean_absolute_difference_in_changes_between_members_as_percent_of_their_mean_size": 16.7}, "ωB97M-V against r²SCAN+rVV10": {"on_each_member's_sign": {"agree": 3, "disagree": 0}, "on_each_pair's_order": {"agree": 2, "disagree": 0, "too_close_to_tell": 1}, "mean_difference": -0.14, "mean_absolute_difference_as_percent_of_the_mean_size": 12.6, "mean_absolute_difference_in_changes_between_members_as_percent_of_their_mean_size": 11.1}, "RPBE against r²SCAN+rVV10": {"on_each_member's_sign": {"agree": 2, "disagree": 1}, "on_each_pair's_order": {"agree": 2, "disagree": 1}, "mean_difference": -0.78, "mean_absolute_difference_as_percent_of_the_mean_size": 70.1, "mean_absolute_difference_in_changes_between_members_as_percent_of_their_mean_size": 179.6}}}]}